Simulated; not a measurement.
{"formula": "EuCl3", "space_group": "P2_1/m", "property": "Mössbauer parameters", "of": {"nucleus": "151Eu"}, "method": {"name": "r²SCAN+rVV10", "program": "dft", "known_error": "In our tests its isomer shifts missed 26 measured ones by 1.3 mm/s on average, of a range of 14."}, "notes": ["The parameters are for atoms at rest. Velocities are for the γ ray of 21.54 keV. The coupling is eQVzz, for the ground level's tabulated quadrupole moment Q of +903 mb (Stone, IAEA, INDC(NDS)-0833, 2021).", "The isomer shift is against EuF₃, from the density at the nucleus by a straight line that is fitted to the measured shifts of 26 sites. It spreads the shifts of Eu(II) about half as widely again as they are measured. For Eu(III) it has held only in oxides and a fluoride. Beside Cl and Br, r²SCAN left that ion partly divalent, and its shift 4 mm/s too low. We haven't compared this nucleus's calculated couplings with measured ones.", "Spin–orbit coupling is left out, which can move the gradients at and beside Eu. In our tests it moved some heavy elements' by next to nothing, and Bi's in Bi₂Se₃ by over half.", "The gradients are those of the magnetic state, whose order, uneven filling of the orbitals or slight distortion can give a site a gradient or an asymmetry that the structure's symmetry forbids.", "The remaining notes are on the crystal's structure and ground state.", "r²SCAN puts Eu's filled 4f levels too high, which narrows the gap of a compound of divalent Eu or closes it, and its volume can be 5% too small. It also binds trivalent Eu too weakly, by about 0.6 eV for each Eu atom beyond its usual error, in our test against measurement.", "Beside the open 4f shell of trivalent Ce, Eu or Yb, the gap in r²SCAN+rVV10 usually opens at the 4f levels, and was 4 to 8 times too narrow in our tests on five oxides.", "r²SCAN+rVV10 can choose the wrong magnetic order, or give one to a crystal that really has none."], "caution": "The crystal's structure or ground state is in some doubt; see the notes after the results.", "structure": {"cell": {"a": 7.279, "b": 4.193, "c": 7.412, "beta": 119.69}, "sites": [["Eu", "2e", 0.1658, 0.25, 0.3297], ["Cl", "2e", 0.1155, 0.25, 0.9136], ["Cl", "2e", 0.579, 0.25, 0.6988], ["Cl", "2e", 0.8055, 0.25, 0.3939]], "relaxed_in": "r²SCAN+rVV10", "starting_structure": "a calculated one from the Materials Project"}, "values": {"sites": {"Eu": {"isomer_shift_mm_per_s": -2.2, "quadrupole_coupling_mm_per_s": null}}}, "ground_state": {"method": "r²SCAN+rVV10", "program": "dft", "energy_above_hull_meV_per_atom": 31, "magnetic_order": "ferromagnetic"}, "notes_on_the_results": {"notes": ["At Eu the calculation gives a quadrupole coupling eQVzz of −6.30 mm/s, from Vzz = −5.01 along b and η = 0.15, with Vzz in 10²¹ V/m².", "No quadrupole coupling is given as a value, since the f shell isn't half full, and this calculation can't be relied on for which of its orbitals are filled.", "No hyperfine field is given, since in our tests at Eu and Gd its contact part was 3 to 8 times the whole measured field.", "The remaining notes are on the crystal's structure and ground state.", "Its Eu has a moment of about 6 μB, which marks it as trivalent, or nearly so. The real trivalent ion has no moment in its ground state, since its orbital moment, which is left out here, cancels its spin. r²SCAN+rVV10 also puts its one empty majority-spin 4f level at or just above the Fermi level, which closes any real gap or makes it far too narrow."]}, "run_times": {"this_property": ["r²SCAN+rVV10 single point with electric field gradients (8 atoms, 480 k-points, spin-polarised): 48 s on 16 vCPUs (AMD EPYC)."]}}